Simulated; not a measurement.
{"formula": "Ra2Cu2ThSe5", "space_group": "C2/m", "property": "electric field gradients and quadrupole couplings", "method": {"name": "r²SCAN+rVV10", "program": "dft", "known_error": "In our tests on 74 crystals, 83 quadrupole couplings of various elements lay typically 10% from the measured ones, and within 25% four times in five, though small ones can be far off."}, "notes": ["The gradients are for atoms at rest. Vzz is the tensor's principal value of largest size. A coupling is the size of eQVzz/h, for the isotope's tabulated quadrupole moment Q (Stone, IAEA, INDC(NDS)-0833, 2021). A site's number counts its element's sites in the structure's order.", "Spin–orbit coupling is left out, which can move the gradients at and beside Th. In our tests it moved some heavy elements' by next to nothing, and Bi's in Bi₂Se₃ by over half.", "We haven't compared a gradient at Ra and Th with measurement, so the known error doesn't cover it.", "The remaining notes are on the crystal's structure and ground state.", "Nearly all the compounds of Ra from which the hull is built are copies of like elements' compounds, so a missing competing phase is likelier than usual.", "r²SCAN+rVV10 puts Cu's and Ag's filled d levels too high, so such a compound's gap is typically 0.6 to 1.1 eV too narrow, and can close."], "caution": "Some of these results are doubtful; see the notes after them.", "structure": {"cell": {"a": 14.402, "b": 4.297, "c": 9.813, "beta": 115.41}, "sites": [["Ra", "4i", 0.1772, 0, 0.6943], ["Cu", "4i", 0.4511, 0, 0.7096], ["Th", "2a", 0, 0, 0], ["Se", "2d", 0, 0.5, 0.5], ["Se", "4i", 0.1434, 0, 0.3136], ["Se", "4i", 0.3837, 0, 0.0636]], "relaxed_in": "r²SCAN+rVV10", "starting_structure": "a guess, made by putting other elements into a structure that learned potentials had estimated from like compounds, and scaling its cell"}, "values": {"sites": {"Ra": {"Vzz_1e21_V_per_m2": -11.2, "asymmetry": 0.59}, "Cu": {"Vzz_1e21_V_per_m2": 1.26, "asymmetry": 0.16, "Vzz_axis": "towards a neighbouring Se", "isotope": "63Cu", "quadrupole_coupling_size_MHz": 6.72, "highest_NQR_line_MHz": 3.38}, "Th": {"Vzz_1e21_V_per_m2": -16.8, "asymmetry": 0.96, "isotope": "229Th", "quadrupole_coupling_size_MHz": 1261, "highest_NQR_line_MHz": 335}, "Se1": {"Vzz_1e21_V_per_m2": 16.2, "asymmetry": 0.35}, "Se2": {"Vzz_1e21_V_per_m2": 12.3, "asymmetry": 0.81}, "Se3": {"Vzz_1e21_V_per_m2": 7.87, "asymmetry": 0.05}}}, "ground_state": {"method": "r²SCAN+rVV10", "program": "dft", "energy_above_hull_meV_per_atom": 0, "magnetic_order": "none"}, "notes_on_the_results": {"notes": ["By Löwdin's projections, Cu's d orbitals hold 9.79 electrons, and dxy + dx²−y² − (dxz + dyz)/2 − dz² is +0.01, with z along the axis of Vzz. These counts move charge from anions to cations, so they compare only between sites with like neighbours, and to about 0.03 electron. A positive imbalance makes Vzz more positive, but uneven p orbitals, which aren't counted, often outweigh it.", "Where the asymmetry is near 1, Vzz's sign and axis say little."]}, "run_times": {"this_property": ["r²SCAN+rVV10 single point with electric field gradients (10 atoms, 144 k-points): 24 s on 16 vCPUs (Intel Xeon).", "r²SCAN+rVV10 single point (10 atoms, 144 k-points): 19 s on 16 vCPUs (Intel Xeon).", "Together these used 11 vCPU-minutes."]}}